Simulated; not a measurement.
{"fragment": "SiF2I", "formula": "SiF2I", "face": "NiSi(111)", "about": "Part of a network of reactions for the thermal atomic layer deposition of NiSi on itself. The slab was cut from the crystal at rev-vdW-DF2's lattice (a = 5.156, b = 3.364, c = 5.600 Å), and is 8.2 Å thick, with its lowest 57% of atoms held and Ni and Si outermost. In rev-vdW-DF2 it had the lowest surface energy, by only 1 to 3%, of 39 endings of 9 low-index faces that aren't polar, each in its smallest cell, at chemical potentials midway between those of the film's equilibria with its two neighbouring solids. In rev-vdW-DF2's tests of this slab with Cl, CO and an adatom, a finer k-mesh than the energies' moved an energy of adsorption by up to 0.01 eV (0.8%), a wider cell (where the site was the same) by 0.009 eV (0.7%), and more held layers by 0.03 eV (2.3%), where the percentages are of those energies' mean size.", "method": "Plane-wave PAW DFT. rev-vdW-DF2 made the structures and vibrations, from starts that learned potentials proposed, and r²SCAN+rVV10, optB88-vdW and RPBE are single points on those structures. optB88-vdW is close kin to rev-vdW-DF2, so their agreement shows little, and RPBE has no dispersion, so it binds large fragments too weakly. A star marks what is adsorbed. Each fragment is alone in its cell on a clean face, where a film that grows is crowded and rough. Energies are electronic, with no zero-point energy unless they say so. The slab is Ni42Si48, with its lowest 51 atoms held, in a cell of 1.16 nm² by 25 Å, with a dipole correction. Its k-mesh is 2×2 shifted for structures and 3×3 shifted for energies, which are extrapolated from a Gaussian smearing of 0.2 eV. Each energy had a search for lower electronic states. rev-vdW-DF2's also tested for a magnet, and the other methods have spin only where it found one. Free molecules and solids were relaxed in rev-vdW-DF2 too, in cells and meshes of their own, and each method has one cutoff for them and the slab. Atoms count as bonded within 1.22 times the sum of their covalent radii plus 0.1 Å, and hollows of different stacking aren't told apart. Wavenumbers are with the slab held still, so by the reduced mass the stretch of a bond to one of its atoms is too low, by up to about half where that atom is much the lighter.", "search": "The learned potential PET-MAD relaxed 112 starts, which were made by docking it at random sites. It then tried 64 changes to the lowest. Another learned potential relaxed 144 more starts. DFT relaxed 5 of the proposed structures.", "known_errors": ["Against 9 binding energies of H, O and small molecules on Ru, Rh and Ir, derived from measurements, the mean absolute error was 0.33 eV (29% of the mean size) in rev-vdW-DF2, 0.49 (43%) in r²SCAN+rVV10, 0.33 (29%) in optB88-vdW and 0.29 (25%) in RPBE. In rev-vdW-DF2, all of them were too strong. RPBE's error is mostly that of NH₃ and two alkanes, which it binds too weakly or not at all. In rev-vdW-DF2, 7 differences between them of over 0.2 eV (0.61 on average) were 25% off, and 100% had the right sign. So rev-vdW-DF2 missed our pass mark (0.2 eV and 25%, with differences under 50% off and 85% right in sign). Trends between faces are barely tested. No measured case had a halogen, a precursor or a large ligand, or was on Mo or a compound.", "A random 75 early fragments were searched again, about three times as hard and from another seed. In rev-vdW-DF2 that found a state over 0.1 eV lower (3% of a mean formation energy) in 6 of them, by at most 0.8 eV. The larger ones among them had had about 50 to 65 starts on PET-MAD, where later ones have 112."], "first_starts_that_became_something_else_on_PET-MAD": {"SiF2* + I*": 10, "SiF* + F* + I*": 5, "SiFI* + F*": 3, "SiI* + 2 F*": 2}, "formation_energy_eV": {"reaction": "2 HF(g) + SiH4(g) + HI(g) → SiF2I* + 3.5 H2(g)", "rev-vdW-DF2": -4.35, "r²SCAN+rVV10": -4.64, "optB88-vdW": -4.45, "RPBE": -3.3, "range": "1.34 eV, 32% of their mean size (0.29 eV without RPBE)", "signs": "agree"}, "in_rev-vdW-DF2": {"bonded": "Si to 1 Ni; I to 1 Si", "bonds_to_the_slab_Å": {"Si2–Ni(s)": [2.18], "I4–Si(s)": [2.69]}, "own_bonds_Å": {"F1–Si2": 1.61, "Si2–F3": 1.61, "Si2–I4": 2.73}, "bader_charge_e": -0.09, "bader_charges_e": {"F1": -0.86, "Si2": 1.98, "F3": -0.86, "I4": -0.36}, "work_function_eV": {"clean": 4.92, "with_it": 5.04}, "d_band_centre_of_the_bonded_atoms_when_clean_eV": -2.02, "largest_move_of_a_slab_atom_Å": 0.12, "poses_and_their_eV_above_it_on_the_structures_mesh": [["Si to 1 Ni; I to 1 Si", 0.0], ["Si to 1 Ni; I to 1 Si", 0.11], ["Si to 1 Si", 0.12], ["Si to 1 Si; I to 1 Ni", 0.21]], "structure_Å": "F1 0.00 0.00 3.00; Si2 0.81 1.00 2.04; F3 2.15 1.31 2.87; I4 -0.51 3.34 2.55; Ni(s) 0.86 0.86 -0.13; Si(s) 0.25 3.14 -0.03"}, "run_times": ["a search for a fragment's poses with the learned potential PET-MAD (94 atoms): 860 s on 16 vCPUs (Intel Xeon).", "relaxations with a learned potential, and not DFT (94 atoms): 25 s on one shared H100.", "rev-vdW-DF2 relaxation of a slab, 6 runs (90 to 94 atoms): 40 to 160 s each on 16 vCPUs (AMD EPYC).", "rev-vdW-DF2 single point on a slab, with a search for lower electronic states, 3 runs (90 to 94 atoms): 27 to 303 s each on 16 vCPUs (AMD EPYC, Intel Xeon).", "r²SCAN+rVV10 single point on a slab, with a search for lower electronic states, 2 runs (90 to 94 atoms): 126 to 153 s each on 16 vCPUs (AMD EPYC).", "optB88-vdW single point on a slab, with a search for lower electronic states, 2 runs (90 to 94 atoms): 44 to 91 s each on 16 vCPUs (AMD EPYC, Intel Xeon).", "RPBE single point on a slab, with a search for lower electronic states, 2 runs (90 to 94 atoms): 29 to 105 s each on 16 vCPUs (AMD EPYC, Intel Xeon).", "rev-vdW-DF2 force constants of an adsorbate by finite differences in the DFT code (94 atoms): 889 s on 16 vCPUs (Intel Xeon)."]}